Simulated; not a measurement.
{"film": "NiAl", "face": "NiAl(100)", "precursor": "NiCp(NO)", "co_reactants": ["Al(C2H5)3"], "abbreviations": {"CpH": "cyclopentadiene, C5H6", "Cp": "cyclopentadienyl, C5H5"}, "about": "A calculated cycle of thermal atomic layer deposition (ALD), in growth on one face of the film itself, so it says nothing of nucleation on another material. Its values are calculated, and use a measurement only where they say so. The precursor and the process may never have been tried, and volatility wasn't calculated. * marks an adsorbed species, (g) a gas and (s) a solid. Formulas show which atoms are joined, and no multiple bonds.", "caveat": "In rev-vdW-DF2's tests of this slab with Cl, CO and an adatom, a finer k-mesh than the energies' moved an energy of adsorption by up to 0.02 eV (1.4%), a wider cell (where the site was the same) by 0.007 eV (0.4%), and more held layers by 0.03 eV (1.9%), where the percentages are of those energies' mean size.", "series": ["Thermal ALD on NiAl(100) with Al(C2H5)3, in which the metal's precursor changes", "Thermal ALD on NiAl(100) from NiCp(NO), in which the co-reactant changes", "Thermal ALD from NiCp(NO) and Al(C2H5)3, in which the film or its face changes"], "conditions": "NiCp(NO) at 10 Pa for 2 s, then Al(C2H5)3 at 100 Pa for 10 s, each followed by 5 s in vacuum. Single Al(C2H5)3 units are in equilibrium with larger molecules, which are taken to land as such units with no barrier.", "method": {"slab": "The slab was cut from the crystal at rev-vdW-DF2's lattice (a = 2.881 Å), and is 8.6 Å thick, with its lowest 57% of atoms held and Al outermost. In rev-vdW-DF2 its surface energy is 26% above that of the lowest face that was tried, (110), at chemical potentials midway between those of the film's equilibria with its two neighbouring solids.", "dft": "Plane-wave PAW DFT in our DFT code. Each adsorbed fragment and each step was calculated alone on a slab about 11 to 14 Å wide. Learned potentials proposed poses and paths, and rev-vdW-DF2 gave the structures and the adsorbates' harmonic vibrations. r²SCAN+rVV10, optB88-vdW and RPBE are single points on those. optB88-vdW is close kin to rev-vdW-DF2, so their agreement shows little. RPBE has no dispersion, and can leave a molecule unbound on those structures, which acts as a false barrier to its landing, so its kinetics means little for bulky precursors.", "network": "The steps were listed by rule: the loss of each ligand, the scissions of small fragments, chosen transfers of H and of ligands, and the ways to volatile products. A step outside that list may be faster. A metal complex or silane that any of our cycles doses is taken only in the pose in which it lands, even where a step makes it on the face. Some have a form that is lower by 0.2 to about 2 eV, so such a step can be far too slow. A larger ligand breaks down only by the one or two routes that a rough search with the learned potential PET-MAD found easiest, and takes H in one order. That choice matters: for one Ru precursor, adding other cycles' carbon fragments cut the growth 7 to 600 times, and the precursor's own deposition thousands of times. The co-reactant by itself runs on all this cycle's steps, which depend on the precursor's ligands, so its own deposit, and whether growth counts as self-limited, can differ greatly between cycles on one face.", "rates": "Harmonic transition-state theory, on the adsorbates' own modes less a saddle's lowest, with those under 50 cm⁻¹ raised to that, and ideal gases with their full entropy. There's no tunnelling, and equivalent paths count once. Diffusion and a molecule's landing in its adsorbed state are assumed to have no barrier. An atom joins or leaves a solid, with no barrier, as a bare adatom. On a flat face a lone one usually lies well above the solid, so the last ligand may leave more easily at a real step or island. A metal atom can also do so with one of the face's O, as at a kink, and in a further run with one halogen. Either can give etching, which may or may not be real. Where DFT's layers of a compound film's own elements, or of Al or Zn, gather into islands, atoms also pass straight between those and the solids, which can speed etching as well as growth, though a step's values are a lone adatom's. Other atoms first have to leave theirs.", "simulation": "Our own mean-field rate equations, with 15 sites a nm² and nothing fitted to measurements, ran from the clean face for up to 100 cycles. Residues can go on building up for thousands, so even a growth that isn't marked as still changing may later fall, or stop. By-products never return, one with a metal, Si or B but no C or H leaves no faster than its vapour pressure in that functional allows (where it isn't also a reactant, and the calculated solids and 100 Pa of O2 can make it up; RPBE's is often many powers of ten above the others', and can give false etching), and the face keeps its structure. In a cycle, residues stay on top and block the face, and a solid that their chemical potentials favour is only noted. The precursor was also run by itself, on the steps that all its cycles on this face share, and once more with its metal's carbides, nitrides, oxides and phosphides free to grow and one atomic layer of the film within reach. Any carbon of its own can also become graphite, with no barrier, in a third such run, and in no other. In those three its own O, and its N except on a nitride, are crowded as its other fragments are. No other solid has a surface of its own, so the model can miss the growth of an oxide that ends a real window. The cycles ended sooner only where they repeated exactly, or were very slow to integrate. Any others are marked as still changing if their deposit varied by over 5% plus 0.005 atoms a nm² in the last 30, unless they swing. A swing's mean can depend on the time steps. The metal and each calculated compound of the film's two elements can grow, with no barrier to nucleation or to mixing, though a bare metal atom reaches a compound only through its pure solid, and one atomic layer of the earlier film can react in each cycle, or in the whole of a reactant's run by itself. Many windows rest on that depth. Bare foreign adatoms that are under 1e-20 a site name no solid, unless the face also holds islands of them, or bare carbon chains.", "crowding": "A fragment's binding weakens as in DFT's layers of it, or of one with the same two or more atoms other than H, and steeply beyond the densest, which a small cell can make too sharp for a large ligand. Any other, and NH3, is raised by the layer's spreading pressure times its van der Waals footprint, and if it's volatile by at most its binding. Any attraction in DFT's layers is left out, unless single atoms gather into islands. A gas with a calculated vapour pressure counts as volatile above 1e-4 Pa, a sharp switch that can itself start or stop the growth. Only this cycle's own layers lend their curves, so another cycle on this face may crowd the same fragment differently. A molecule that may lie on top of the layer takes almost no room, so one that evaporates slowly can pile up past a layer. A metal complex's saddle is raised as its reactants are, and any other by the mean of its two sides. There are no hydrogen bonds between unlike species, so NH3 and H2O are hindered too much. In 5678 of our rev-vdW-DF2 calculations of a fragment or a saddle in a layer of another, made after this rule was chosen, the mean rise was 0.52 eV, and 0.80 eV by this rule, whose mean error was 0.50 eV (77% of the rises' mean size). 40% of those layers were of O, CO, Cl or F, and 75% on pure metals. A full layer can jam, since a step's products need their whole size in it, which can give a false lack of growth. Growth can be very sensitive to those sizes: making one residue 7% smaller cut one cycle's a hundredfold, and giving fragments that differ only in H their own sizes, in place of one, moved some onsets by over 200 K, in several functionals alike. The model also assumes that H crowds only H, that bare metal atoms crowd only each other, that a co-reactant's own O, N, halogen, Si, B, Al or Zn species crowd only each other (but for O beside a halide or oxide precursor), and that all the rest crowd each other. In DFT's layers those groups do crowd each other. The assumption stands in for a real layer's defects and for reactions on top of it, so the groups' amounts can add up to more than a real face holds. One further run has a single group. Where a layer was calculated in two cells, and its lone fragment binds more strongly in the wider one than in the narrower, that gain is left out, as is any smaller repulsion."}, "checks_against_measurements": ["This model missed our pass mark against published processes (70% of each outcome right, and temperatures within 50 K, better than guessing their median and 75% in order). So did an earlier version, whose cases guided its changes. It ran at its own doses, on flat faces, and is fitted to no case, but wasn't built blind to any. Growth counted, self-limited or not, at any temperature that the paper tried, unless one foreign solid stayed favoured. The figures are rev-vdW-DF2's. Its new cases are too few for a pass. Of 6 processes that grew the metal, it grew it in 3, but all of those are just old cases with one more dose. In 6 that grew an oxide or a nitride, it grew no metal, but nothing else either. For 7 precursors, its temperatures of decomposition were a mean 219 K from the published ones (42% of the absolute temperature; +162 K with its sign), or 120 K (23%; +40 K) if their carbon can become graphite, against 85 K for guessing their median. Many of the published ones are only upper bounds, and one is disputed. On the old cases, which are no test of the changes, it grew the metal in 19 of the 24 that did (RPBE in 4, and rev-vdW-DF2 in 2 if every adsorbate crowds every other), and wrongly in 3 of the 11 that didn't. It was off by 78 K (16%; +58 K) in 18 lowest reported temperatures of growth, against 47 K for guessing, and by 267 K (50%; +255 K) in 8 of decomposition, or 126 K (24%; +37 K) with graphite, against 86 K. Temperatures outside 50 to 650 °C count as those ends, and without graphite 9 of the 15 precursors didn't decompose below 650 °C. Most of the processes that grew the metal burn the ligands of Ru, Rh or Ir, and none confirms the model's growth from a chloride, or of a silicide or an aluminide.", "The model also missed our pass mark on published processes for Co, Cu, Ni, Pt, W and four nitrides, with no silicide or aluminide among them. They were listed beforehand, but the model was then changed after runs on closely related cycles, and a few weren't calculated. In rev-vdW-DF2 it grew the metal in 13 of 15 that did (7 if every adsorbate crowds every other, and 4 in RPBE), though two of those were only a Cu precursor's own decomposition. The count stayed at 13 until more of nitrogen's steps were added, which made it 14, but that came after these results had been seen, so the gain is no test. It grew the metal in just 2 of 12 more that had been set aside as poorer tests. It grew a conducting nitride in 2 of 10 that did, and only from 450 °C. Of 28 that gave an oxide, another nitride or nothing, it wrongly grew the conductor in 11 (4 with that crowding), and nothing in 14. With O₂ or O₃ as the only co-reactant, all 12 processes of Co, Cu, Ni and W really gave oxides, but it gave the metal in 7. It was off by a mean 122 K (23% of the absolute temperature; +89 K with its sign) in 11 lowest reported temperatures of growth, most of all on the nitrides, against 79 K for guessing their median. In 11 temperatures of decomposition, many only bounds and none on Cu or Ni, it was off by 264 K (51%; +264 K), or 135 K (26%; +84 K) with graphite, against 66 K. Those figures count as 650 °C the 2 that didn't grow below that, and the 7 that didn't decompose (1 with graphite).", "Against the tabulated enthalpies of 26 whole reactions of 12 precursors (halides, carbonyls and RuO₄), for each molecule of precursor, the mean absolute error was 1.57 eV (47% of the mean size) in rev-vdW-DF2, 1.59 (47%) in r²SCAN+rVV10, 1.94 (57%) in optB88-vdW and 1.76 (52%) in RPBE. Every one was too far uphill in every method, so the methods' spread doesn't show this error. VASP repeated three of them in all but RPBE, and was a further 0.05 to 0.36 eV uphill (2% to 13% of the error). In rev-vdW-DF2, 93 differences between them of over 0.3 eV (5.1 on average) were 15% off, and 95% had the right sign. So rev-vdW-DF2 missed our pass mark (0.5 eV and 15%). For 3 that burn two precursors' ligands, the mean absolute error was 5.53 eV (8.9% of the mean size) in rev-vdW-DF2, 4.46 (7.1%) in r²SCAN+rVV10, 5.67 (9.1%) in optB88-vdW and 4.88 (7.8%) in RPBE. So rev-vdW-DF2 missed our pass mark (the same).", "Against 15 barriers of small molecules on Ru, Rh, Ir and NiAl, derived from measurements (three are those of functionals that match molecular beams, one of them RPBE), the mean absolute error was 0.41 eV (46% of the mean size) in rev-vdW-DF2, 0.50 (55%) in r²SCAN+rVV10, 0.35 (39%) in optB88-vdW and 0.16 (18%) in RPBE. On average rev-vdW-DF2 put the 7 from the gas 0.56 eV (77%) too low, the 5 splittings on the surface 0.29 eV (31%) too low and the 3 recombinations 0.28 eV (22%) too high. In rev-vdW-DF2, 29 differences between them of over 0.2 eV (0.87 on average) were 58% off, and 86% had the right sign. So rev-vdW-DF2 missed our pass mark (0.2 eV and 25%, with differences under 50% off and 85% right in sign). RPBE met it. Trends between faces are barely tested. No measured case had a halogen, a precursor or a large ligand, or was on Mo or a silicide.", "Against 9 binding energies of H, O and small molecules on Ru, Rh and Ir, derived from measurements, the mean absolute error was 0.33 eV (29% of the mean size) in rev-vdW-DF2, 0.49 (43%) in r²SCAN+rVV10, 0.33 (29%) in optB88-vdW and 0.29 (25%) in RPBE. In rev-vdW-DF2, all of them were too strong. RPBE's error is mostly that of NH₃ and two alkanes, which it binds too weakly or not at all. In rev-vdW-DF2, 7 differences between them of over 0.2 eV (0.61 on average) were 25% off, and 100% had the right sign. So rev-vdW-DF2 missed our pass mark (0.2 eV and 25%, with differences under 50% off and 85% right in sign). Trends between faces are barely tested. No measured case had a halogen, a precursor or a large ligand, or was on Mo or a compound."], "this_network": {"fragments": 70, "steps": {"with a saddle": 91, "with no saddle on their lowest proposed path": 6, "with an estimated top": 4}, "layers": 21}, "how_steps_are_given": "Each functional's list is the reaction energy and the barrier (electronic, in eV), and log10 of the rate constant per second at 200, 300 and 400 °C. All are for the bare face, and count from reactants that lie apart, so crowding changes them. A rate is the constant times each reactant's coverage, and a landing's is for one site at its dose's pressure. The bonds and the prefactor are rev-vdW-DF2's, and the prefactor goes with the electronic barrier at 300 °C. The lists of fastest steps rank only scissions, chosen transfers and desorption, and not additions or most other reverse steps, which may be faster.", "cycle": {"simulation": "rev-vdW-DF2's at 400 °C", "outcome": "no growth of NiAl, with solid C favoured; the co-reactant by itself, from the clean face, goes on depositing its own metal", "route": "A closed route for one unit of film, which doesn't run at any useful rate. It's pieced together from the commonest steps in any of that simulation's cycles, with a preference for taking up a co-reactant and for ordinary by-products.", "net": {"reaction": "Al(C2H5)3(g) + NiCp(NO)(g) → NiAl(s) + 5 C2H4(g) + CO(g) + 1/2 N2(g)", "electronic energy, and free energy at 200, 300 and 400 °C with each gas at 1 bar, in eV": {"rev-vdW-DF2": [0.45, -3.01, -3.67, -4.31], "r²SCAN+rVV10": [0.54, -2.93, -3.58, -4.23], "optB88-vdW": [0.34, -3.12, -3.78, -4.42], "RPBE": [-0.18, -3.64, -4.3, -4.94]}, "agreement": "The functionals agree on the sign at 300 °C, where they differ by up to 0.72 eV, or 19% of its mean size.", "by_other_methods": {"about": "Enthalpy at 298 K, partly from measurement. The gases and the solid's free atoms are in each method, in Gaussians, with rev-vdW-DF2's vibrations. The atoms condense by their elements' measured enthalpies of sublimation (CRC Handbook, 2000), and a compound forms from its elements in rev-vdW-DF2. It has no spin–orbit coupling, whose lowering of a heavy atom would put deposition further downhill. No rate or simulation uses it. Against the tabulated enthalpies of 12 reductions of gaseous halides and oxides by H₂, the mean absolute error was 0.46 eV (20% of the mean size) in ωB97M-V, 0.55 (23%) in ωB97M(2) and 0.35 (15%) in CCSD(T). So ωB97M-V missed our pass mark (0.5 eV and 15%). On the 26 reactions by which the slabs' methods were checked, the mean absolute error was 0.72 eV (21% of the mean size) in ωB97M-V, 0.85 (25%) in ωB97M(2) and 0.32 (9.4%) in CCSD(T). On the 3 that burn ligands, the mean absolute error was 1.68 eV (2.7% of the mean size) in ωB97M-V, 1.68 (2.7%) in ωB97M(2) and 0.32 (2.1%) in CCSD(T) (on the 1 that gave a value). No scored case had Rh or Ir. The double hybrid ωB97M(2) can break down on Ni and Co complexes: it gives 4.0 eV for Ni(CO)4 → Ni + 4 CO, over twice CCSD(T)'s 1.9. No scored case had Co.", "enthalpy_at_25_°C_eV": {"CCSD(T)": -0.65, "ωB97M-V": -1.7, "ωB97M(2)": 0.1}}}, "doses": [{"dose": "NiCp(NO)", "sum": "NiCp(NO)(g) + Al* → NiAl(s) + CHCHCHCCH* + 1/2 N2(g) + H* + O*", "steps": [{"step": "NiCp(NO)(g) → NiCp(NO)*", "rev-vdW-DF2": [-3.82, 0.0, 3.8, 3.8, 3.7], "r²SCAN+rVV10": [-4.2, 0.0, 3.8, 3.8, 3.7], "optB88-vdW": [-4.04, 0.0, 3.8, 3.8, 3.7], "RPBE": [-2.11, 0.0, 3.8, 3.8, 3.7]}, {"step": "NiCp(NO)* → NiCpN* + O*, with no saddle by assumption", "note": "Many starts of NiCp(NO)* fell apart as they relaxed on the learned potential PET-MAD, so the simulation lets it split and rejoin with no saddle, beside any path that has one. DFT didn't test that.", "reaction_energy_eV": {"rev-vdW-DF2": -3.09, "r²SCAN+rVV10": -3.08, "optB88-vdW": -3.25, "RPBE": -2.96}}, {"step": "NiCpN* → Ni(Cp)* + N*", "rev-vdW-DF2": [-1.24, 0.45, 8.2, 9.0, 9.6], "r²SCAN+rVV10": [-1.53, 0.48, 7.8, 8.7, 9.3], "optB88-vdW": [-1.13, 0.46, 8.0, 8.9, 9.5], "RPBE": [-1.53, 0.44, 8.3, 9.1, 9.6], "bonds_at_the_saddle": "Ni–N 2.13 Å", "log10_prefactor": 13.0}, {"step": "Ni(Cp)* → Ni(cyclo[CCHCHCHCH])* + H*", "rev-vdW-DF2": [0.1, 1.44, -0.9, 1.4, 3.1], "r²SCAN+rVV10": [0.16, 1.55, -2.1, 0.5, 2.3], "optB88-vdW": [0.02, 1.47, -1.2, 1.2, 2.9], "RPBE": [0.47, 1.62, -2.8, -0.1, 1.8], "bonds_at_the_saddle": "C–H 1.56 Å", "log10_prefactor": 14.1}, {"step": "Ni(cyclo[CCHCHCHCH])* → Ni* + cyclo[CCHCHCHCH]*", "rev-vdW-DF2": [0.12, 0.47, 8.2, 9.1, 9.8], "r²SCAN+rVV10": [0.28, 0.61, 6.7, 7.9, 8.7], "optB88-vdW": [0.04, 0.41, 8.8, 9.6, 10.2], "RPBE": [-0.04, 0.34, 9.5, 10.2, 10.7], "bonds_at_the_saddle": "Ni–C 2.77 Å", "log10_prefactor": 13.2}, {"step": "cyclo[CCHCHCHCH]* → CHCHCHCCH*", "rev-vdW-DF2": [-0.19, 1.48, -2.0, 0.7, 2.5], "r²SCAN+rVV10": [-0.09, 1.61, -3.3, -0.4, 1.6], "optB88-vdW": [-0.33, 1.41, -1.2, 1.3, 3.1], "RPBE": [-0.27, 1.52, -2.4, 0.3, 2.2], "bonds_at_the_saddle": "C–C 2.27 Å", "log10_prefactor": 13.7}, {"step": "2 N* → N2*", "times": "1/2", "rev-vdW-DF2": [2.02, 2.9, -18.1, -12.7, -8.9], "r²SCAN+rVV10": [2.23, 3.19, -21.2, -15.2, -11.1], "optB88-vdW": [2.07, 2.89, -18.0, -12.6, -8.8], "RPBE": [1.93, 2.78, -16.9, -11.7, -8.0], "bonds_at_the_saddle": "N–N 2.09 Å", "log10_prefactor": 12.8}, {"step": "N2* → N2(g)", "times": "1/2", "rev-vdW-DF2": [1.0, 1.0, 6.3, 8.1, 9.3], "r²SCAN+rVV10": [1.09, 1.09, 5.3, 7.3, 8.6], "optB88-vdW": [1.08, 1.08, 5.5, 7.4, 8.7], "RPBE": [0.14, 0.14, 13.0, 13.1, 13.1], "log10_prefactor": 16.9}, {"step": "Ni* → Ni(s)", "reaction_energy_eV": {"rev-vdW-DF2": 0.21, "r²SCAN+rVV10": -0.05, "optB88-vdW": 0.28, "RPBE": 0.38}}, {"step": "Ni(s) + Al* → NiAl(s)", "reaction_energy_eV": {"rev-vdW-DF2": -0.79, "r²SCAN+rVV10": -0.84, "optB88-vdW": -0.71, "RPBE": -0.78}}]}, {"dose": "Al(C2H5)3", "sum": "Al(C2H5)3(g) + CHCHCHCCH* + H* + O* → Al* + 5 C2H4(g) + CO(g)", "steps": [{"step": "Al(C2H5)3(g) → Al(C2H5)3*", "rev-vdW-DF2": [-1.5, 0.0, 4.9, 4.8, 4.8], "r²SCAN+rVV10": [-1.7, 0.0, 4.9, 4.8, 4.8], "optB88-vdW": [-1.53, 0.0, 4.9, 4.8, 4.8], "RPBE": [-0.19, 0.0, 0.9, 0.8, 0.7]}, {"step": "Al(C2H5)3* → Al(C2H5)2* + C2H5*", "note": "Its lowest proposed path had no saddle. Any further barrier is the height of a pose on that path over the lowest one. In DFT further bonds parted beyond its top.", "rev-vdW-DF2": [-1.06, 0.0, 13.0, 13.1, 13.1], "r²SCAN+rVV10": [-1.05, 0.0, 13.0, 13.1, 13.1], "optB88-vdW": [-1.06, 0.0, 13.0, 13.1, 13.1], "RPBE": [-1.25, 0.0, 13.0, 13.1, 13.1], "log10_prefactor": 13.1}, {"step": "Al(C2H5)2* → Al(C2H5)* + C2H5*", "rev-vdW-DF2": [-0.82, 0.1, 11.3, 11.5, 11.6], "r²SCAN+rVV10": [-0.79, 0.21, 10.2, 10.6, 10.8], "optB88-vdW": [-0.87, 0.07, 11.6, 11.8, 11.9], "RPBE": [-1.02, 0.09, 11.5, 11.6, 11.7], "bonds_at_the_saddle": "Al–C 2.99 Å", "log10_prefactor": 12.4}, {"step": "CHCHCHCCH* → CHCHCH* + CHC*", "rev-vdW-DF2": [-0.14, 1.44, -2.1, 0.5, 2.4], "r²SCAN+rVV10": [-0.28, 1.39, -1.5, 1.0, 2.8], "optB88-vdW": [-0.16, 1.45, -2.1, 0.5, 2.4], "RPBE": [0.02, 1.62, -4.0, -1.0, 1.1], "bonds_at_the_saddle": "C–C 2.21 Å", "log10_prefactor": 13.3}, {"step": "Al(C2H5)* → Al* + C2H5*", "rev-vdW-DF2": [-0.29, 0.66, 5.3, 6.5, 7.3], "r²SCAN+rVV10": [-0.33, 0.71, 4.9, 6.1, 7.0], "optB88-vdW": [-0.28, 0.71, 4.9, 6.1, 7.0], "RPBE": [0.02, 1.06, 1.1, 3.0, 4.3], "bonds_at_the_saddle": "Al–C 2.70 Å", "log10_prefactor": 12.4}, {"step": "CHCHCH* → CHCHC* + H*", "rev-vdW-DF2": [1.02, 2.05, -6.8, -3.3, -0.8], "r²SCAN+rVV10": [1.07, 2.21, -8.5, -4.7, -2.0], "optB88-vdW": [0.99, 2.07, -7.0, -3.5, -1.0], "RPBE": [1.14, 2.11, -7.4, -3.8, -1.3], "bonds_at_the_saddle": "C–H 1.82 Å", "log10_prefactor": 14.8}, {"step": "CHCHC* → C2H2* + C*", "rev-vdW-DF2": [-0.84, 0.97, 2.9, 4.6, 5.8], "r²SCAN+rVV10": [-0.87, 0.99, 2.7, 4.5, 5.7], "optB88-vdW": [-0.9, 0.96, 3.0, 4.7, 5.9], "RPBE": [-0.83, 1.02, 2.4, 4.2, 5.5], "bonds_at_the_saddle": "C–C 2.05 Å", "log10_prefactor": 13.2}, {"step": "C2H5* → C2H4* + H*", "times": "3", "rev-vdW-DF2": [-0.39, 1.01, 2.9, 4.5, 5.6], "r²SCAN+rVV10": [-0.39, 1.05, 2.6, 4.2, 5.3], "optB88-vdW": [-0.44, 1.07, 2.3, 4.0, 5.1], "RPBE": [-0.24, 1.19, 1.1, 3.0, 4.3], "bonds_at_the_saddle": "C–H 1.57 Å", "log10_prefactor": 13.4}, {"step": "CHC* + H* → C2H2*", "rev-vdW-DF2": [-0.5, 0.89, 3.3, 5.0, 6.2], "r²SCAN+rVV10": [-0.42, 0.88, 3.4, 5.1, 6.2], "optB88-vdW": [-0.5, 0.95, 2.7, 4.4, 5.7], "RPBE": [-0.64, 0.91, 3.2, 4.9, 6.1], "bonds_at_the_saddle": "C–H 1.76 Å", "log10_prefactor": 12.8}, {"step": "C2H2* + H* → CH2CH*", "times": "2", "rev-vdW-DF2": [0.32, 0.86, 3.7, 5.3, 6.5], "r²SCAN+rVV10": [0.2, 0.8, 4.3, 5.9, 6.9], "optB88-vdW": [0.4, 0.92, 3.1, 4.8, 6.1], "RPBE": [0.27, 0.88, 3.6, 5.2, 6.4], "bonds_at_the_saddle": "C–H 1.82 Å", "log10_prefactor": 12.9}, {"step": "CH2CH* + H* → C2H4*", "times": "2", "rev-vdW-DF2": [-0.12, 1.18, 0.4, 2.7, 4.2], "r²SCAN+rVV10": [-0.05, 1.28, -0.6, 1.8, 3.5], "optB88-vdW": [-0.1, 1.22, 0.1, 2.3, 4.0], "RPBE": [-0.25, 1.17, 0.6, 2.8, 4.4], "bonds_at_the_saddle": "C–H 1.89 Å", "log10_prefactor": 13.1}, {"step": "C2H4* → C2H4(g)", "times": "5", "rev-vdW-DF2": [1.8, 1.8, -2.3, 0.9, 3.2], "r²SCAN+rVV10": [1.92, 1.92, -3.7, -0.2, 2.2], "optB88-vdW": [1.85, 1.85, -2.9, 0.5, 2.8], "RPBE": [1.25, 1.25, 3.5, 5.8, 7.3], "log10_prefactor": 16.7}, {"step": "C* + O* → CO*", "rev-vdW-DF2": [1.71, 2.16, -10.1, -6.1, -3.3], "r²SCAN+rVV10": [1.8, 2.32, -11.8, -7.5, -4.5], "optB88-vdW": [1.84, 2.23, -10.8, -6.7, -3.8], "RPBE": [1.76, 2.22, -10.7, -6.6, -3.7], "bonds_at_the_saddle": "C–O 2.03 Å", "log10_prefactor": 12.9}, {"step": "CO* → CO(g)", "rev-vdW-DF2": [1.83, 1.83, -2.1, 1.2, 3.5], "r²SCAN+rVV10": [2.04, 2.04, -4.4, -0.7, 1.9], "optB88-vdW": [1.85, 1.85, -2.3, 1.0, 3.4], "RPBE": [1.1, 1.1, 5.6, 7.6, 8.9], "log10_prefactor": 17.3}]}]}, "competing_reactions": {"fastest_steps_of_each_reactant_and_ligand": {"NiCp(NO)*": [{"step": "NiCp(NO)* → NiCpN* + O*, with no saddle by assumption", "values": "as above"}, {"step": "NiCp(NO)* → Ni(Cp)* + NO*", "note": "Its lowest proposed path had no saddle. Any further barrier is the height of a pose on that path over the lowest one.", "rev-vdW-DF2": [-1.61, 0.01, 13.0, 12.9, 12.9], "r²SCAN+rVV10": [-1.72, 0.17, 11.3, 11.5, 11.7], "optB88-vdW": [-1.6, 0.0, 13.0, 13.1, 13.1], "RPBE": [-1.86, 0.08, 12.3, 12.3, 12.4], "log10_prefactor": 13.0}, {"step": "NiCp(NO)* → Ni(NO)* + (Cp)*", "note": "Its lowest proposed path only rose, with no saddle, so the barrier is a lower bound for that path.", "rev-vdW-DF2": [-0.33, 0.28, 9.8, 10.3, 10.7], "r²SCAN+rVV10": [-0.15, 0.43, 8.2, 9.0, 9.6], "optB88-vdW": [-0.25, 0.21, 10.6, 11.0, 11.2], "RPBE": [-0.78, 0.21, 10.6, 11.0, 11.3], "log10_prefactor": 12.8}, {"step": "NiCp(NO)* → NiCp(NO)(g)", "rev-vdW-DF2": [3.82, 3.82, -23.0, -15.8, -10.8], "r²SCAN+rVV10": [4.2, 4.2, -27.0, -19.1, -13.6], "optB88-vdW": [4.04, 4.04, -25.3, -17.7, -12.4], "RPBE": [2.11, 2.11, -4.7, -0.7, 2.0], "log10_prefactor": 17.8}], "Al(C2H5)3*": [{"step": "Al(C2H5)3* → Al(C2H5)2* + C2H5*", "values": "as above"}, {"step": "Al(C2H5)3* → Al(C2H5)3(g)", "rev-vdW-DF2": [1.5, 1.5, 3.0, 5.6, 7.5], "r²SCAN+rVV10": [1.7, 1.7, 0.9, 3.9, 6.0], "optB88-vdW": [1.53, 1.53, 2.7, 5.4, 7.3], "RPBE": [0.19, 0.19, 13.0, 13.1, 13.1], "log10_prefactor": 18.8}], "(Cp)*": [{"step": "(Cp)* → cyclo[CCHCHCHCH]* + H*", "rev-vdW-DF2": [0.23, 1.55, -2.0, 0.6, 2.5], "r²SCAN+rVV10": [0.15, 1.56, -2.1, 0.6, 2.5], "optB88-vdW": [0.21, 1.63, -2.8, 0.0, 1.9], "RPBE": [0.24, 1.66, -3.2, -0.3, 1.7], "bonds_at_the_saddle": "C–H 1.52 Å", "log10_prefactor": 14.3}, {"step": "(Cp)* → CHCHCHCHCH*", "rev-vdW-DF2": [0.13, 1.61, -3.2, -0.3, 1.8], "r²SCAN+rVV10": [0.11, 1.66, -3.7, -0.7, 1.4], "optB88-vdW": [0.05, 1.55, -2.5, 0.3, 2.3], "RPBE": [0.16, 1.61, -3.2, -0.3, 1.8], "bonds_at_the_saddle": "C–C 2.47 Å", "log10_prefactor": 13.9}], "NO*": [{"step": "NO* → N* + O*", "rev-vdW-DF2": [-2.72, 0.03, 12.8, 12.8, 12.9], "r²SCAN+rVV10": [-2.88, 0.05, 12.6, 12.7, 12.7], "optB88-vdW": [-2.79, 0.01, 13.0, 13.1, 13.1], "RPBE": [-2.63, 0.04, 12.8, 12.8, 12.9], "bonds_at_the_saddle": "N–O 1.77 Å", "log10_prefactor": 13.1}, {"step": "NO* → NO(g)", "rev-vdW-DF2": [3.98, 3.98, -24.9, -17.6, -12.5], "r²SCAN+rVV10": [4.09, 4.09, -26.0, -18.5, -13.3], "optB88-vdW": [4.13, 4.13, -26.5, -18.9, -13.6], "RPBE": [3.18, 3.18, -16.4, -10.5, -6.5], "log10_prefactor": 17.4}], "C2H5*": [{"step": "C2H5* → C2H4* + H*", "values": "as above"}, {"step": "C2H5* → CH3CH* + H*", "rev-vdW-DF2": [-0.15, 1.28, 0.4, 2.5, 4.0], "r²SCAN+rVV10": [-0.12, 1.34, -0.3, 2.0, 3.5], "optB88-vdW": [-0.2, 1.32, -0.1, 2.1, 3.6], "RPBE": [-0.05, 1.38, -0.7, 1.6, 3.2], "bonds_at_the_saddle": "C–H 1.62 Å", "log10_prefactor": 13.7}, {"step": "C2H5* → CH2* + CH3*", "rev-vdW-DF2": [-0.59, 1.72, -4.5, -1.4, 0.7], "r²SCAN+rVV10": [-0.64, 1.81, -5.5, -2.2, 0.1], "optB88-vdW": [-0.67, 1.72, -4.5, -1.4, 0.7], "RPBE": [-0.54, 1.86, -5.9, -2.6, -0.3], "bonds_at_the_saddle": "C–C 2.16 Å", "log10_prefactor": 13.7}]}, "the_precursor_alone": {"about": "One dose and purge of the precursor on the clean face at 400 °C, in rev-vdW-DF2's simulation.", "gases_given_off_less_taken_up_per_nm2": {"NiCp(NO)(g)": -5.8, "AlCp(g)": 5.2, "CpH(g)": 0.16, "H2(g)": 0.021, "N2(g)": 0.0064, "C2H2(g)": 0.0054}, "left_on_each_nm2": {"Ni*": 9.9, "O*": 5.8, "N*": 5.8, "Al(Cp)*": 0.27, "CHCHCHCCH*": 0.16}, "one_of_its_routes": "5/2 NiAl(s) + NiCp(NO)(g) → 1/2 Ni5Al3(s) + AlCp(g) + Ni* + N* + O*", "steps": [{"step": "NiCp(NO)(g) → NiCp(NO)*", "values": "as above"}, {"step": "NiCp(NO)* → NiCpN* + O*, with no saddle by assumption", "values": "as above"}, {"step": "NiCpN* → Ni(Cp)* + N*", "values": "as above"}, {"step": "Ni(Cp)* → Ni* + (Cp)*", "rev-vdW-DF2": [-0.01, 1.02, 2.1, 3.9, 5.2], "r²SCAN+rVV10": [0.29, 1.28, -0.7, 1.6, 3.2], "optB88-vdW": [-0.15, 0.91, 3.3, 4.9, 6.0], "RPBE": [0.19, 1.13, 1.0, 3.0, 4.4], "bonds_at_the_saddle": "Ni–C 2.11 Å", "log10_prefactor": 12.9}, {"step": "5/2 NiAl(s) → 1/2 Ni5Al3(s) + Al*", "reaction_energy_eV": {"rev-vdW-DF2": 0.49, "r²SCAN+rVV10": 0.64, "optB88-vdW": 0.39, "RPBE": 0.51}}, {"step": "Al* + (Cp)* → Al(Cp)*", "rev-vdW-DF2": [0.95, 1.54, -3.4, -0.5, 1.5], "r²SCAN+rVV10": [1.11, 1.71, -5.2, -2.1, 0.2], "optB88-vdW": [0.94, 1.53, -3.3, -0.5, 1.5], "RPBE": [1.07, 1.58, -3.8, -0.9, 1.2], "bonds_at_the_saddle": "Al–C 2.66 Å", "log10_prefactor": 13.0}, {"step": "Al(Cp)* → AlCp(g)", "rev-vdW-DF2": [2.57, 2.57, -9.3, -4.5, -1.2], "r²SCAN+rVV10": [2.79, 2.79, -11.6, -6.4, -2.8], "optB88-vdW": [2.61, 2.61, -9.7, -4.8, -1.4], "RPBE": [1.37, 1.37, 3.5, 6.0, 7.8], "log10_prefactor": 18.1}]}, "by_thermodynamics": {"about": "Each reactant's most favourable overall reaction by itself or with the film, whatever its rate, among the calculated solids and this network's gases, by rev-vdW-DF2's free energy at 300 °C.", "NiCp(NO)": {"reaction": "17/3 NiAl(s) + NiCp(NO)(g) → 4/3 Ni5Al3(s) + 1/3 Al2O3(s) + AlN(s) + 15/4 C(s) + 5/4 CH4(g)", "electronic energy, and free energy at 200, 300 and 400 °C with each gas at 1 bar, in eV": {"rev-vdW-DF2": [-9.3, -8.93, -8.85, -8.76], "r²SCAN+rVV10": [-9.83, -9.46, -9.38, -9.3], "optB88-vdW": [-9.89, -9.52, -9.44, -9.35], "RPBE": [-7.26, -6.89, -6.81, -6.72]}, "agreement": "The functionals agree on the sign at 300 °C, where they differ by up to 2.63 eV, or 31% of its mean size."}, "Al(C2H5)3": {"reaction": "2 NiAl(s) + Al(C2H5)3(g) → Ni2Al3(s) + 9/4 C(s) + 15/4 CH4(g)", "electronic energy, and free energy at 200, 300 and 400 °C with each gas at 1 bar, in eV": {"rev-vdW-DF2": [-2.68, -4.12, -4.39, -4.65], "r²SCAN+rVV10": [-2.75, -4.18, -4.45, -4.71], "optB88-vdW": [-2.64, -4.08, -4.34, -4.6], "RPBE": [-2.52, -3.95, -4.22, -4.48]}, "agreement": "The functionals agree on the sign at 300 °C, where they differ by up to 0.23 eV, or 5% of its mean size."}}, "decomposition_in_the_gas": {"method": "Single points in Gaussian bases in our DFT code, on PBE0-D3(BJ) structures, for the single steps that a search with the learned potential OrbMol-v2 found likeliest. Saddles have transition-state theory's rates, and bonds that break without one a ceiling, from rejoining at every collision. The rates are for 10 Pa of the vapour in 100 Pa of N2, and are forward ones alone, so less is lost where the products rejoin. Surfaces, chains and routes of several steps aren't counted, and can be far faster. Against 5 measured rates of silanes' and aluminium alkyls' eliminations at high pressure, the rates were off by a mean factor of 18.1 in ωB97M-V, 19.8 in PBE0-D3(BJ) and 86.0 in r²SCAN-D4. As free-energy barriers, in ωB97M-V, 8 differences between them of over 0.2 eV (0.68 on average) were 29% off, and 100% had the right sign. So ωB97M-V missed our pass mark (tenfold, with differences under 50% off and 85% right in sign). No transition metal's rate was checked, nor the slowing at low pressure. These rates aren't in the simulation.", "NiCp(NO)": {"fastest_at_400_°C": "NiCp(NO) → NiCp + NO", "doubts": ["Some of these results are doubtful; see the notes after them."], "log10 of a ceiling on the calculated channels' forward rate per second at 200, 300 and 400 °C": {"ωB97M-V": [-5.5, -1.3, 1.3], "PBE0-D3(BJ)": [-10.2, -5.0, -1.4], "r²SCAN-D4": [-22.2, -14.8, -9.7], "ωB97M(2)": [-17.9, -11.3, -6.7], "CCSD(T)": [-17.3, -10.8, -6.3]}, "notes_on_the_results": {"doubts": ["ωB97M-V's energy of NiCp(NO) → NiCp + NO is 108 kJ/mol below CCSD(T)'s 351 (both electronic), so the main value is unsure."]}}, "Al(C2H5)3": {"fastest_at_400_°C": "Al(C2H5)3 → AlH(C2H5)2 + C2H4", "log10 of the calculated channels' forward rate per second at 200, 300 and 400 °C": {"ωB97M-V": [-1.5, 1.0, 2.8], "PBE0-D3(BJ)": [-0.8, 1.6, 3.3], "r²SCAN-D4": [0.5, 2.6, 4.2], "ωB97M(2)": [-2.0, 0.6, 2.4], "CCSD(T)": [-1.8, 0.8, 2.6]}}}}, "simulated_growth": {"about": "Simulated every 25 °C. Growth is the metal's atoms a nm² in the last cycle, and counts from 0.15. It's unlimited, as in chemical vapour deposition, if it's over 30 or if a dose of the precursor by itself still deposits over a quarter as much after 200 to 1,900 s of it, on the shared steps, which lack any traps or routes that this cycle's add. That deposit may then still be changing, by tenfold or more. What one reactant deposits otherwise is named at about that share, and etching is a net loss of the metal. Such rates assume an endless supply of gas. Self-limited growth needn't be saturated, since the cycle may clear the residues that stop a reactant by itself. A window is where growth is self-limited, the metal's share of the deposit is within 9 at.% of the film's, the precursor doesn't go on depositing with its residues, and no foreign solid is named. One is named only if it's favoured at the end of every dose (in unlimited growth, of the precursor's), among the elements and the incomplete set of compounds, nearly all binary, that were calculated. The face also has to hold over one atom a nm² of each of its foreign elements, even if only in whole ligands, so a solid may be favoured within a window too. Of several, the one that gains most for each of its atoms is named, though another may be more stable. All four functionals put every checked deposition from a halide, a carbonyl or RuO4 too far uphill, by about half of its enthalpy's mean size, so a lack of growth, or etching, may be false even where they agree.", "doubt": "Any metal from the precursor by itself grows at this compound face's rates, though it would soon cover the face, so such growth may be false. As the precursor lands, a ligand already lets go of much of its hold on the metal, so its binding includes that, and its first barriers aren't those of the whole molecule. Whether a search finds such a form is partly chance, and can make similar precursors' binding differ by over 2 eV. The precursor's carbon has no sink in the model's main runs, so any that stays shuts the face, and limits the growth by assumption. A lack of deposition by the precursor alone, or a window's upper end, is therefore no sign that it's stable. In the other limit, if its carbon can also become graphite with no barrier, which may be too easy, the precursor alone still stops up to 650 °C in rev-vdW-DF2. Other residues, or fragments that don't reach bare C, can still shut the face, so that is no sign of stability either. Near or below the simulated amounts of O*, DFT's layers rebuild the face or react, so their saturation is unsure, and a real face may go on reacting.", "rev-vdW-DF2": {"outcomes": {"50 °C": "no growth of NiAl, with solid AlN favoured", "75 °C": "no growth of NiAl, with solid AlN favoured; the co-reactant by itself, from the clean face, goes on depositing its own metal", "100 °C": "no growth of NiAl, with solid C favoured; the co-reactant by itself, from the clean face, goes on depositing its own metal", "125 to 175 °C": "no growth of NiAl, with solid AlN favoured; the co-reactant by itself, from the clean face, goes on depositing its own metal", "200 to 250 °C": "no growth of NiAl, with solid C favoured; the co-reactant by itself, from the clean face, goes on depositing its own metal", "275 °C": "no growth of NiAl, with solid C favoured", "300 to 425 °C": "no growth of NiAl, with solid C favoured; the co-reactant by itself, from the clean face, goes on depositing its own metal", "450 to 475 °C": "no growth of NiAl, with solid AlN favoured; the co-reactant by itself, from the clean face, goes on depositing its own metal", "500 to 600 °C": "no growth of NiAl, with solid Al2O3 favoured; the co-reactant by itself, from the clean face, goes on depositing its own metal", "625 °C": "the cycles deposit an excess of the co-reactant's metal, off the film's composition, with solid AlN favoured; a dose converts or removes nearly all of the main solid within reach, so the amounts may depend on that assumed depth; the co-reactant by itself, from the clean face, goes on depositing its own metal", "650 °C": "unlimited growth, off the film's composition, with solid C favoured; the co-reactant by itself, from the clean face, goes on depositing its own metal"}, "°C": [100, 150, 200, 250, 300, 350, 400], "Ni in a cycle": [0, 0, 0, 0, 0, 0, 0.0088], "Al in a cycle": [0, 0, 0, 0, 0, 0, -0.008], "Ni from the precursor alone, with no sink for its carbon": [-0.0072, 0, 0, 0, 0, 0, -0.006], "Ni from the precursor alone, if its residues can form solids, and its carbon graphite, with no barrier": [-0.0072, 0, 0, 0, 0, 0, 0], "atoms from Al(C2H5)3 alone, in one dose after a long exposure of the clean face": [5.7, 120, 1200, 4.3, 1.1, 7600, 23000], "still_changing_in_the_last_cycle": "50 and 475 to 525 °C", "C left in broken ligands by its first dose": [0, 0.05, 0.49, 0.65, 0.79, 0.86, 0.96], "at_400_°C_where_the_cycles_give_no_growth": {"left_on_each_nm2": {"Al*": 10, "O*": 6.9, "N*": 5.3, "Al(C2H5)*": 4.7}, "most_limiting_step": "The face is still slowly filling with O, of which the doses remove less than they bring."}}, "r²SCAN+rVV10": {"outcomes": {"50 to 75 °C": "no growth of NiAl, with solid Al2O3 favoured", "100 to 150 °C": "no growth of NiAl, with solid Al2O3 favoured; the co-reactant by itself, from the clean face, goes on depositing its own metal", "175 to 475 °C": "no growth of NiAl, with solid C favoured; the co-reactant by itself, from the clean face, goes on depositing its own metal", "500 to 575 °C": "no growth of NiAl, with solid AlN favoured; the co-reactant by itself, from the clean face, goes on depositing its own metal", "600 to 650 °C": "no growth of NiAl, with solid Al2O3 favoured; the co-reactant by itself, from the clean face, goes on depositing its own metal"}, "°C": [100, 150, 200, 250, 300, 350, 400], "Ni in a cycle": [0, 0, 0, 0, 0, 0, 0], "Al in a cycle": [0, 0, 0, 0, 0, 0, 0], "Ni from the precursor alone, with no sink for its carbon": [0, 0.014, 0, 0, 0, 0, 0], "Ni from the precursor alone, if its residues can form solids, and its carbon graphite, with no barrier": [0, 0.014, 0, 0, 0, 0, 0], "atoms from Al(C2H5)3 alone, in one dose after a long exposure of the clean face": [0.73, 24, 380, 3400, 9000, 400, 2100], "still_changing_in_the_last_cycle": "525 to 650 °C", "C left in broken ligands by its first dose": [0, 0.011, 0.41, 1.2, 1.4, 1.6, 1.7], "at_400_°C_where_the_cycles_give_no_growth": {"left_on_each_nm2": {"Al*": 8.7, "N*": 6.1, "O*": 6.0, "Al(C2H5)*": 4.7}, "most_limiting_step": "The face is still slowly filling with N and O, of which the doses remove less than they bring."}}, "optB88-vdW": {"outcomes": {"50 to 75 °C": "no growth of NiAl, with solid AlN favoured", "100 °C": "no growth of NiAl, with solid AlN favoured; the co-reactant by itself, from the clean face, goes on depositing its own metal", "125 to 225 °C": "no growth of NiAl, with solid C favoured; the co-reactant by itself, from the clean face, goes on depositing its own metal", "250 to 275 °C": "no growth of NiAl, with solid C favoured", "300 to 425 °C": "no growth of NiAl, with solid C favoured; the co-reactant by itself, from the clean face, goes on depositing its own metal", "450 to 475 °C": "no growth of NiAl, with solid AlN favoured; the co-reactant by itself, from the clean face, goes on depositing its own metal", "500 to 650 °C": "no growth of NiAl, with solid Al2O3 favoured; the co-reactant by itself, from the clean face, goes on depositing its own metal"}, "°C": [100, 150, 200, 250, 300, 350, 400], "Ni in a cycle": [0, 0, 0, 0, 0, 0, 0.01], "Al in a cycle": [0, 0, 0, 0, 0, 0, 0.0061], "Ni from the precursor alone, with no sink for its carbon": [-0.0096, 0, 0, 0, 0, 0, -0.0089], "Ni from the precursor alone, if its residues can form solids, and its carbon graphite, with no barrier": [-0.0096, 0, 0, 0, 0, 0, -0.0083], "atoms from Al(C2H5)3 alone, in one dose after a long exposure of the clean face": [0.73, 22, 250, 0.1, 0.18, 55, 130], "still_changing_in_the_last_cycle": "425 to 525 °C", "C left in broken ligands by its first dose": [0, 0.014, 0.048, 0.09, 0.19, 0.26, 0.36], "at_400_°C_where_the_cycles_give_no_growth": {"left_on_each_nm2": {"Ni*": 8.1, "O*": 7.1, "N*": 5.0, "Al(C2H5)*": 4.6}, "most_limiting_step": "The face is still slowly filling with O, of which the doses remove less than they bring."}}, "RPBE": {"outcomes": {"50 to 100 °C": "no growth of NiAl, with solid AlN favoured", "125 °C": "no growth of NiAl, with solid AlN favoured; the co-reactant by itself, from the clean face, goes on depositing its own metal", "150 to 175 °C": "no growth of NiAl, with solid AlN favoured", "200 to 325 °C": "no growth of NiAl, with solid AlN favoured; the co-reactant by itself, from the clean face, goes on depositing its own metal", "350 °C": "no growth of NiAl, with solid AlN favoured", "375 °C": "no growth of NiAl, with solid AlN favoured; the co-reactant by itself, from the clean face, goes on depositing its own metal", "400 to 450 °C": "no growth of NiAl, with solid C favoured; the co-reactant by itself, from the clean face, goes on depositing its own metal", "475 to 650 °C": "no growth of NiAl, with solid Al2O3 favoured; the co-reactant by itself, from the clean face, goes on depositing its own metal"}, "°C": [100, 150, 200, 250, 300, 350, 400], "Ni in a cycle": [0, 0, 0, 0, 0, 0.017, 0.017], "Al in a cycle": [0, 0, 0, 0, 0, 0, 0], "Ni from the precursor alone, with no sink for its carbon": [-0.036, 0, 0, 0, 0, 0.0092, 0.023], "Ni from the precursor alone, if its residues can form solids, and its carbon graphite, with no barrier": [-0.036, 0, 0, 0, 0, 0.01, 0.024], "atoms from Al(C2H5)3 alone, in one dose after a long exposure of the clean face": [0.1, 0.02, 0.48, 6.7, 12, 0.073, 17], "still_changing_in_the_last_cycle": "75 and 375 to 400 °C", "C left in broken ligands by its first dose": [0, 0, 0, 0.0096, 0.017, 0.031, 0.068], "at_400_°C_where_the_cycles_give_no_growth": {"left_on_each_nm2": {"Ni*": 12, "O*": 11, "N*": 0.86, "Al(C2H5)*": 0.49}, "most_limiting_step": "The face is still slowly filling with O, of which the doses remove less than they bring."}}, "rev-vdW-DF2, if every adsorbate crowds every other": {"50 to 175 °C": "no growth of NiAl, with solid AlN favoured", "200 to 225 °C": "no growth of NiAl, with solid AlN favoured; the co-reactant by itself, from the clean face, goes on depositing its own metal", "250 to 475 °C": "no growth of NiAl, with solid C favoured; the co-reactant by itself, from the clean face, goes on depositing its own metal", "500 °C": "no growth of NiAl, with solid AlN favoured; the co-reactant by itself, from the clean face, goes on depositing its own metal", "525 to 650 °C": "no growth of NiAl, with solid Al2O3 favoured; the co-reactant by itself, from the clean face, goes on depositing its own metal"}}, "one_simulated_cycle": {"about": "Cycle 100 of rev-vdW-DF2's simulation at 400 °C, on each nm². Only the largest amounts are given.", "doses": [{"dose": "NiCp(NO)", "gases_given_off_less_taken_up": {"NiCp(NO)(g)": -0.0088, "AlCp(g)": 0.0087, "N2(g)": 0.005}, "left_after_its_purge": {"Al*": 10, "O*": 6.9, "N*": 5.3, "Al(C2H5)*": 4.7}, "change_in_solids": {"Al(s)": -0.034}}, {"dose": "Al(C2H5)3", "gases_given_off_less_taken_up": {}, "left_after_its_purge": {"Al*": 10, "O*": 6.9, "N*": 5.3, "Al(C2H5)*": 4.7}, "change_in_solids": {}}], "atoms_still_piling_up_in_each_cycle": {"O": 0.0087}}, "simulated_window_up_to_400_°C": {"rev-vdW-DF2": "none", "r²SCAN+rVV10": "none", "optB88-vdW": "none", "RPBE": "none", "agreement": "No functional has one.", "rev-vdW-DF2, if every adsorbate crowds every other": "none"}}